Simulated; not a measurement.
{"step": "CNH2* → CNH* + H*", "face": "tetragonal MoSi₂(110)", "about": "Part of a network of reactions for the thermal atomic layer deposition of MoSi2 on itself. The slab was cut from the crystal at rev-vdW-DF2's lattice (a = 3.215, c = 7.867 Å), and is 6.8 Å thick, with its lowest 50% of atoms held and Mo and Si outermost. In rev-vdW-DF2 its surface energy is 8% above that of the lowest face that was tried, (112), at chemical potentials midway between those of the film's equilibria with its two neighbouring solids. In rev-vdW-DF2's tests of this slab with Cl, CO and an adatom, a finer k-mesh than the energies' moved an energy of adsorption by up to 0.005 eV (0.2%), a wider cell (where the site was the same) by 0.007 eV (0.3%), and more held layers by 0.04 eV (2.1%), where the percentages are of those energies' mean size. The film is taken to be this form of the crystal, though it may grow in another, or be amorphous.", "method": "Plane-wave PAW DFT in our DFT code. rev-vdW-DF2 made the structures and vibrations, from starts that learned potentials proposed, and r²SCAN+rVV10, optB88-vdW and RPBE are single points on those structures. optB88-vdW is close kin to rev-vdW-DF2, so their agreement shows little, and RPBE has no dispersion, so it binds large fragments too weakly. A star marks what is adsorbed. Each fragment is alone in its cell on a clean face, where a film that grows is crowded and rough. Energies are electronic, with no zero-point energy unless they say so. The slab is Mo28Si56, with its lowest 42 atoms held, in a cell of 1.25 nm² by 25 Å, with a dipole correction. Its k-mesh is 2×2 shifted for structures and 3×3 for energies, which are extrapolated from a Gaussian smearing of 0.2 eV. Each energy had a search for lower electronic states. rev-vdW-DF2's also tested for a magnet, and the other methods have spin only where it found one. Wavenumbers are with the slab held still, so by the reduced mass the stretch of a bond to one of its atoms is too low, by up to about half where that atom is much the lighter. Reactants and products are each at their lowest found, and apart, from runs that aren't among those timed here. Atoms count as bonded within 1.22 times the sum of their covalent radii plus 0.1 Å, and hollows of different stacking aren't told apart.", "search": "The learned potential PET-MAD began 18 scans and 40 guesses with the bonds half made, and refined the lowest, which it also tried at 24 other places. Another learned potential climbed from 32 copies of the lowest tops. DFT tried 3 of the lowest paths, and a lower one may exist. Moves between sites and conformers are taken to be faster than the step. One calculator jumped between all these structures, which is the likely cause of any warning on its trajectory's energy.", "known_errors": ["Against 15 barriers of small molecules on Ru, Rh, Ir and NiAl, derived from measurements (three are those of functionals that match molecular beams, one of them RPBE), the mean absolute error was 0.41 eV (46% of the mean size) in rev-vdW-DF2, 0.50 (55%) in r²SCAN+rVV10, 0.35 (39%) in optB88-vdW and 0.16 (18%) in RPBE. On average rev-vdW-DF2 put the 7 from the gas 0.56 eV (77%) too low, the 5 splittings on the surface 0.29 eV (31%) too low and the 3 recombinations 0.28 eV (22%) too high. In rev-vdW-DF2, 29 differences between them of over 0.2 eV (0.87 on average) were 58% off, and 86% had the right sign. So rev-vdW-DF2 missed our pass mark (0.2 eV and 25%, with differences under 50% off and 85% right in sign). RPBE met it. Trends between faces are barely tested. No measured case had a halogen, a precursor or a large ligand, or was on Mo or a silicide.", "A random 162 steps were searched again on PET-MAD alone, about three times as hard and from another seed. In rev-vdW-DF2 its top was over 0.1 eV lower (about 14% of a typical barrier) in 24, and that much higher in 11. Only 10 of the lower ones were converged saddles that lead to the products, and those were at most 0.5 eV lower.", "As a test of the program alone, VASP made r²SCAN+rVV10 single points on the same structures for 1099 steps of smaller fragments without spin. Its barriers differed from our DFT code's by a mean 0.004 eV (0.6% of their mean size), and by at most 0.03."], "outcome": "The top is a saddle that was converged on DFT's forces, with a negative curvature along its mode. DFT relaxations from its two sides gave the structures before and after it. Those could stop at 0.05 eV/Å, so either may be a shelf and no true minimum.", "top_above_the_reactants_eV": {"rev-vdW-DF2": 1.31, "r²SCAN+rVV10": 1.46, "optB88-vdW": 1.33, "RPBE": 1.23, "range": "0.23 eV, 17% of their mean size (0.15 eV without RPBE)"}, "reaction_energy_eV": {"rev-vdW-DF2": 0.59, "r²SCAN+rVV10": 0.74, "optB88-vdW": 0.54, "RPBE": 0.54, "range": "0.20 eV, 33% of their mean size (0.20 eV without RPBE)", "signs": "agree"}, "rates": {"about": "By transition-state theory, at kT/h over the highest in free energy of the top and the two sides, with no tunnelling, diffusion or count of equivalent paths. Where two fragments meet, a constant is per site, and is to be multiplied by both coverages. The adsorbate's atoms vibrate harmonically on a rigid slab, with imaginary modes and those under 50 cm⁻¹ raised to that, which understates the entropy of what is loosely bound.", "°C": [200, 300, 400], "forward": {"rev-vdW-DF2_zero_point_change_to_the_top_eV": -0.21, "rev-vdW-DF2_prefactor_over_the_top_at_300_°C_per_s": "1.3e+13", "log10_rate_constant_per_s": {"rev-vdW-DF2": [1.3, 3.4, 4.9], "r²SCAN+rVV10": [-0.3, 2.1, 3.8], "optB88-vdW": [1.1, 3.3, 4.8], "RPBE": [2.2, 4.1, 5.5], "range": [2.5, 2.0, 1.7], "range_without_RPBE": [1.6, 1.3, 1.1]}}, "backward": {"rev-vdW-DF2_zero_point_change_to_the_top_eV": 0.0, "rev-vdW-DF2_prefactor_over_the_top_at_300_°C_per_s": "4.1e+12", "log10_rate_constant_per_s": {"rev-vdW-DF2": [4.9, 6.2, 7.2], "r²SCAN+rVV10": [4.9, 6.3, 7.2], "optB88-vdW": [4.2, 5.7, 6.7], "RPBE": [5.2, 6.5, 7.4], "range": [1.0, 0.8, 0.7], "range_without_RPBE": [0.7, 0.6, 0.5]}}}, "in_rev-vdW-DF2": {"apart": {"CNH2*": "C to 2 Mo and 2 Si; N to 1 Mo", "CNH*": "C to 1 Mo and 2 Si; N to 1 Mo", "H*": "H to 1 Mo"}, "along_the_path": {"before": {"eV_against_the_top_on_the_structures_mesh": -1.29, "parting_N2–H4_Å": 1.02, "bonded": "C to 1 Mo and 2 Si; N to 1 Mo"}, "top": {"eV_against_the_top_on_the_structures_mesh": 0.0, "parting_N2–H4_Å": 1.57, "bonded": "C to 1 Mo and 2 Si; N to 1 Mo; H to 1 Mo"}, "after": {"eV_against_the_top_on_the_structures_mesh": -0.51, "parting_N2–H4_Å": 2.51, "bonded": "C to 1 Mo and 2 Si; N to 1 Mo; H to 1 Mo and 1 Si"}}, "at_the_top": {"bonds_to_the_slab_Å": {"C1–Si(s)": [1.9, 1.9], "C1–Mo(s)": [2.24], "N2–Mo(s)": [2.37], "H4–Mo(s)": [1.8]}, "own_bonds_Å": {"C1–N2": 1.36, "N2–H3": 1.03}, "bader_charge_e": -1.63, "bader_charges_e": {"C1": -0.99, "N2": -0.97, "H3": 0.35, "H4": -0.02}, "work_function_eV": {"clean": 4.45, "with_it": 4.46}, "d_band_centre_of_the_bonded_atoms_when_clean_eV": -0.11, "largest_move_of_a_slab_atom_Å": 0.14, "wavenumbers_cm-1": "1052i 208 247 392 442 537 591 851 1146 1238 1623 3256", "structure_Å": "C1 0.00 0.00 1.20; N2 0.14 0.97 2.14; H3 1.10 1.01 2.53; H4 -0.08 2.42 1.59; Si(s) 1.26 -0.80 0.02; Si(s) -1.48 -0.26 0.04; Mo(s) 0.34 1.82 -0.06"}}, "run_times": ["a search for a fragment's poses with the learned potential PET-MAD (88 atoms): 153 s on 16 vCPUs (AMD EPYC).", "a search for a step's saddles with the learned potential PET-MAD (88 atoms): 1,173 s on 16 vCPUs (Intel Xeon).", "rev-vdW-DF2 search for a saddle and its ends in our DFT code, with the learned potential PET-MAD choosing the steps (88 atoms): 885 s on 16 vCPUs (AMD EPYC).", "rev-vdW-DF2 relaxation of a slab in our DFT code (84 atoms): 23 s on 16 vCPUs (AMD EPYC).", "rev-vdW-DF2 single point on a slab in our DFT code, with a search for lower electronic states, 3 runs (84 to 88 atoms): 23 to 558 s each on 16 vCPUs (AMD EPYC, Intel Xeon).", "r²SCAN+rVV10 single point on a slab in our DFT code, with a search for lower electronic states, 2 runs (84 to 88 atoms): 89 to 135 s each on 16 vCPUs (AMD EPYC).", "optB88-vdW single point on a slab in our DFT code, with a search for lower electronic states, 2 runs (84 to 88 atoms): 34 to 94 s each on 16 vCPUs (AMD EPYC, Intel Xeon).", "RPBE single point on a slab in our DFT code, with a search for lower electronic states, 2 runs (84 to 88 atoms): 37 to 47 s each on 16 vCPUs (AMD EPYC).", "searches for saddles and their ends with a learned potential, and not DFT (88 atoms): 16 s on one shared H100.", "rev-vdW-DF2 force constants of an adsorbate by finite differences in our DFT code (88 atoms): 520 s on 16 vCPUs (Intel Xeon)."]}